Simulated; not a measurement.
{"title": "The residual resistivity of Al2Lu (C15) with Al on sites of Lu, 5.9 for each 100 of all its sites, which is 18% of its Lu sites", "composition, at.%": {"Lu": 27.5, "Al": 72.5}, "the perfect crystal": "Al2Lu (C15), Fd-3m (227)", "series": ["The residual resistivity of Al2Lu (C15) with Al on sites of Lu", "The residual resistivity of Al2Lu (C15) with defects, about 6 for each 100 of all the crystal's sites", "The residual resistivity of aluminides with Al on sites of the other element, about 6 for each 100 of all the crystal's sites"], "method": "The Kubo–Greenwood formula, summed by our own script on the levels and velocities of plane-wave PAW DFT in VASP 6.6.1, in r²SCAN, PBEsol and LDA, all on structures that PBEsol relaxed at 400 eV on 2×2×2 k-points. Each method has one self-consistent run on each cell, on 8 other inequivalent k-points, at 400 eV, with a Gaussian smearing of 0.1 eV and the PBE PAW datasets Al and Lu_3. The runs have no spin, and no moments were tried. A periodic cell conducts perfectly by itself, so each one's conductivity, as a mean over directions, was summed with an added scattering rate η of 0.1 to 0.5 eV (a Lorentzian's half width), and fitted to 1/(ρ + aη) + cη. The result is the cells' mean ρ, and the extrapolation is our own. The atoms are at rest, so it leaves out phonons, as well as grain boundaries, surfaces, spin–orbit coupling and localisation beyond the cell.", "structures found by": "Three supercells of different shapes each had 68 Lu and 136 Al sites. In each, 12 random Lu atoms were replaced by Al. Each cell was shaken and relaxed on the learned potential PET-MAD, and PBEsol then relaxed its atoms and its cell. The disorder is frozen in, and wasn't annealed. We didn't calculate whether the crystal would hold so much, or would hold it in this form, so a real film may instead have other defects, clusters or a second phase.", "our tests": "We compared about 680 of our results with about 3 defects for each 100 sites, in PBEsol, with the dilute limit by another method and program, which they needn't match exactly. In hosts with ample carriers, about 530 defects with no spin gave a median of 0.99 times that limit, with four fifths between 0.78 and 1.22 times, and all between 0.3 and 2.5. Another 70 weak scatterers, whose limit is under 5 µΩ·cm, gave 0.8 to 2.3 times, and 34 that were run with spin 0.2 to 1.9. In semimetals and other hosts with few carriers, 46 gave 0.1 to 3.3 times. That leaves out the cases that we call unresolved and ten whose guests lay in another place, and no larger amount was compared. The functionals share these errors, so their spread is no bound on them.", "lab check": "This method narrowly passed its lab check on crystals. r²SCAN (or PBEsol, for three with moments) was off by a factor of 1.32 on average, where our limit for passing is 1.35, against the measured residual resistivities of 21 crystals with 2 to 26% of vacancies or solutes. It gave 0.6 to 1.3 times the measured value, but 3.5 times for one nitride whose perfect crystal is unstable. It put in the right order all ten pairs that differ only in amount, and whose measured values differ by over 20%. None had interstitials or exchanged atoms, and none was of NiAl, TiN, Ru, Mo, Rh or Ir.", "results": {"r²SCAN": {"the residual resistivity, in µΩ·cm": 63.4, "the same from each cell alone, µΩ·cm": [64.0, 73.0, 53.3], "the same from η of 0.2 to 0.6 eV, µΩ·cm": 67.3, "the same for the perfect crystal, which should give zero, µΩ·cm": 5.0, "states at the Fermi level, per eV and atom": 0.5, "the perfect crystal's states there": 0.58}, "PBEsol": {"the residual resistivity, in µΩ·cm": 66.7, "the same from each cell alone, µΩ·cm": [67.8, 74.7, 57.4], "the same from η of 0.2 to 0.6 eV, µΩ·cm": 70.6, "the same for the perfect crystal, which should give zero, µΩ·cm": 5.8, "states at the Fermi level, per eV and atom": 0.55, "the perfect crystal's states there": 0.66}, "LDA": {"the residual resistivity, in µΩ·cm": 69.1, "the same from each cell alone, µΩ·cm": [70.5, 77.1, 59.9], "the same from η of 0.2 to 0.6 eV, µΩ·cm": 73.0, "the same for the perfect crystal, which should give zero, µΩ·cm": 6.1, "states at the Fermi level, per eV and atom": 0.56, "the perfect crystal's states there": 0.68}}, "the methods' range, as % of their mean": 9, "the resistivity over the number of defects for each 100 of all the sites, µΩ·cm": {"r²SCAN": 11, "PBEsol": 11, "LDA": 12}, "each element's rough share of the states at the Fermi level within the atoms' spheres, in r²SCAN, %": {"Lu": 75, "Al": 25}, "the relaxed cells, in PBEsol": {"density, g/cm³": 6.02, "the perfect crystal's density, g/cm³": 6.68, "swelling over the perfect crystal with as many sites, % by volume (unsure by 0.5 points or more)": -1.7, "the largest principal strain of any cell against the perfect crystal, at equal volumes, % (unsure by up to 2 points)": 0.4, "rms move of the atoms from their sites, Å": 0.07, "shortest and typical distance from an atom of the first element to the nearest of the second, Å": {"Lu–Lu": [3.27, 3.33], "Lu–Al": [3.05, 3.11], "Al–Al": [2.65, 2.69]}}, "the first cell": {"vectors, Å": [[3.809, -11.468, 7.655], [-11.493, -7.667, -3.826], [7.632, -7.629, -15.292]], "atoms, Å": [["Al", 4.79, -10.5, -10.51], ["Al", 2.87, -10.49, -12.41], ["Al", 2.88, -12.41, -10.5], ["Al", 4.79, -12.42, -12.41], ["Al", 3.82, -11.43, -15.21], ["Al", -2.92, -14.34, -14.34], ["Al", -4.86, -14.34, -16.23], ["Al", 6.66, -8.58, -10.51], ["Al", -2.93, -16.25, -16.25], ["Al", -0.21, -18.95, -11.66], ["Al", 4.78, -14.3, -6.72], ["Al", 2.84, -14.32, -8.61], ["Al", 2.8, -16.24, -6.73], ["Al", 4.75, -16.24, -8.6], ["Al", -2.91, -18.15, -10.54], ["Al", 6.69, -10.5, -8.61], ["Al", 6.7, -12.41, -6.72], ["Al", -2.93, -20.09, -12.45], ["Al", -1.94, -17.24, -13.41], ["Al", 0.96, -14.32, -10.53], ["Al", -0.97, -14.33, -12.42], ["Al", -1.0, -16.22, -10.53], ["Al", 0.93, -16.21, -12.45], ["Al", 4.73, -18.11, -2.86], ["Al", 2.8, -18.14, -4.8], ["Al", -0.98, -8.58, -10.52], ["Al", 0.91, -8.54, -12.42], ["Al", -2.9, -21.97, -6.71], ["Al", 6.72, -14.28, -4.81], ["Al", 6.69, -16.24, -2.84], ["Al", 8.58, -16.22, -4.77], ["Al", 0.9, -18.15, -6.71], ["Al", -1.03, -18.14, -8.59], ["Al", -1.0, -20.07, -6.7], ["Al", 0.95, -20.09, -8.56], ["Al", -1.95, -13.43, -9.57], ["Al", 0.94, -10.52, -6.68], ["Al", -0.95, -10.51, -8.59], ["Al", -0.96, -12.42, -6.68], ["Al", 0.97, -12.4, -8.57], ["Al", 1.86, -9.52, -9.51], ["Al", 4.82, -6.66, -6.72], ["Al", 2.89, -6.67, -8.58], ["Al", 2.88, -8.59, -6.7], ["Al", 4.8, -8.58, -8.58], ["Al", -2.88, -10.51, -10.53], ["Al", -0.99, -21.98, -4.8], ["Al", -4.79, -12.42, -10.55], ["Al", -2.89, -12.43, -12.44], ["Al", 0.92, -14.34, -2.88], ["Al", -0.99, -14.33, -4.79], ["Al", -1.01, -16.24, -2.9], ["Al", 0.88, -16.23, -4.84], ["Al", 4.76, -10.55, -2.85], ["Al", 2.84, -10.52, -4.78], ["Al", 2.83, -12.41, -2.86], ["Al", 4.76, -12.4, -4.8], ["Al", 5.76, -9.56, -5.73], ["Al", -2.92, -14.36, -6.67], ["Al", -4.77, -14.36, -8.62], ["Al", -4.81, -16.28, -6.68], ["Al", -2.92, -16.26, -8.59], ["Al", 1.97, -17.13, -1.99], ["Al", 4.77, -14.34, 0.98], ["Al", 2.85, -14.35, -0.94], ["Al", 2.88, -16.25, 0.98], ["Al", 4.81, -16.25, -0.89], ["Al", 3.65, -15.35, -3.73], ["Al", -2.91, -18.17, -2.87], ["Al", -4.83, -18.2, -4.79], ["Al", -4.82, -20.09, -2.86], ["Al", -2.92, -20.08, -4.79], ["Al", 0.89, -6.64, -2.84], ["Al", -0.97, -6.69, -4.78], ["Al", -0.98, -8.6, -2.87], ["Al", 0.91, -8.6, -4.81], ["Al", -6.72, -10.55, -6.69], ["Al", -8.63, -10.52, -8.59], ["Al", 2.82, -4.74, -2.84], ["Al", -6.69, -12.43, -8.63], ["Al", -2.89, -6.73, -6.68], ["Al", -1.02, -18.2, -0.94], ["Al", -4.8, -8.64, -6.69], ["Al", -2.89, -8.63, -8.6], ["Al", 0.93, -10.53, 0.95], ["Al", -0.97, -10.52, -0.96], ["Al", -0.98, -12.45, 0.96], ["Al", 0.93, -12.44, -0.96], ["Al", -6.71, -14.35, -2.88], ["Al", 2.83, -6.67, -0.92], ["Al", 2.84, -8.62, 0.94], ["Al", -6.72, -16.28, -4.76], ["Al", 4.05, -7.8, -4.03], ["Al", -2.89, -10.52, -2.88], ["Al", -4.81, -10.55, -4.8], ["Al", -4.8, -12.44, -2.89], ["Al", -2.9, -12.43, -4.8], ["Al", 0.92, -14.34, 4.78], ["Al", -1.0, -14.37, 2.88], ["Al", -4.84, -4.82, -2.89], ["Al", -2.89, -4.8, -4.79], ["Al", -6.7, -18.17, 0.97], ["Al", 2.83, -10.54, 2.87], ["Al", 2.83, -12.43, 4.78], ["Al", 4.76, -12.42, 2.89], ["Al", -2.9, -14.35, 0.97], ["Al", -4.79, -14.32, -0.95], ["Al", -4.8, -16.25, 0.99], ["Al", -2.9, -16.26, -0.95], ["Al", -2.87, -6.71, 0.98], ["Al", -4.84, -6.73, -0.96], ["Al", 2.83, -16.24, -14.34], ["Al", -2.89, -8.61, -0.95], ["Al", 0.95, -2.88, 1.0], ["Al", -1.0, -2.86, -0.94], ["Al", -0.95, -4.79, 1.0], ["Al", 0.92, -4.75, -0.92], ["Al", -6.72, -6.74, -2.88], ["Al", -4.8, -18.18, 2.87], ["Al", -8.61, -8.65, -2.85], ["Al", -6.72, -8.65, -4.78], ["Al", -7.66, -15.27, 0.12], ["Al", 4.75, -18.17, -10.5], ["Al", 2.83, -18.15, -12.44], ["Al", 2.87, -20.11, -10.47], ["Al", -2.9, -12.46, 2.89], ["Al", 8.57, -14.34, -10.49], ["Al", 6.69, -14.34, -12.4], ["Al", 6.67, -16.26, -10.5], ["Al", 0.92, -8.65, 2.86], ["Al", 0.92, -18.15, -14.35], ["Al", -8.61, -10.56, -0.96], ["Al", -1.0, -20.08, -14.34], ["Al", -6.69, -12.43, -0.96], ["Al", 8.54, -18.13, -6.66], ["Al", 6.67, -18.15, -8.58], ["Al", 6.64, -20.02, -6.64], ["Al", 8.57, -20.06, -8.59], ["Al", 0.92, -21.99, -10.5], ["Al", -1.02, -21.99, -12.43], ["Al", -1.03, -23.88, -10.52], ["Al", -6.72, -16.26, 2.87], ["Al", -3.8, -15.23, -18.99], ["Al", -2.01, -13.46, -17.32], ["Al", 0.93, -10.49, -14.28], ["Al", 2.87, -21.96, -8.54], ["Al", -0.97, -12.41, -14.29], ["Al", 0.92, -12.44, -16.22], ["Lu", -0.14, -15.28, -15.31], ["Lu", 1.91, -13.32, -13.39], ["Lu", 5.72, -9.51, -13.43], ["Lu", 1.76, -17.27, -9.66], ["Lu", 3.81, -15.31, -11.48], ["Lu", 5.7, -13.33, -9.54], ["Lu", 7.68, -11.45, -11.46], ["Lu", 0.01, -22.98, -7.74], ["Lu", 1.88, -21.05, -5.69], ["Lu", 3.79, -19.08, -7.64], ["Lu", 5.61, -17.09, -5.62], ["Lu", 7.64, -15.29, -7.65], ["Lu", -1.88, -20.92, -9.64], ["Lu", -3.79, -15.36, -11.42], ["Lu", 0.02, -11.45, -11.35], ["Lu", 3.75, -7.67, -11.44], ["Lu", -5.72, -13.41, -13.37], ["Lu", -3.93, -19.1, -7.7], ["Lu", -1.97, -17.19, -5.75], ["Lu", -0.07, -15.24, -7.71], ["Lu", 1.94, -13.43, -5.71], ["Lu", 3.82, -11.36, -7.61], ["Lu", 0.02, -19.02, -3.77], ["Lu", 5.63, -13.45, -1.97], ["Lu", -3.81, -11.55, -7.7], ["Lu", -1.92, -9.56, -5.79], ["Lu", -0.01, -7.6, -7.75], ["Lu", 2.0, -5.83, -5.66], ["Lu", -3.86, -22.92, -3.82], ["Lu", -5.71, -9.57, -9.57], ["Lu", -3.91, -15.31, -3.81], ["Lu", -1.92, -13.39, -1.93], ["Lu", 0.01, -11.45, -3.79], ["Lu", 1.99, -9.45, -2.02], ["Lu", -5.84, -13.48, -5.85], ["Lu", -3.89, -19.13, 0.02], ["Lu", -1.94, -17.24, 1.9], ["Lu", 0.04, -15.4, -0.08], ["Lu", 1.87, -13.42, 1.88], ["Lu", 3.79, -11.45, 0.02], ["Lu", -5.82, -17.15, -1.84], ["Lu", -7.68, -11.54, -3.83], ["Lu", -5.77, -9.57, -1.92], ["Lu", -3.84, -7.66, -3.81], ["Lu", -2.02, -5.68, -1.83], ["Lu", -0.02, -3.81, -3.77], ["Lu", -9.65, -9.5, -5.64], ["Lu", -5.87, -13.35, 1.97], ["Lu", -3.86, -11.51, 0.01], ["Lu", -1.93, -9.59, 1.9], ["Lu", 0.0, -7.64, 0.0], ["Lu", 1.98, -5.81, 2.0], ["Lu", -3.93, -15.36, 3.9], ["Lu", 5.74, -21.11, -9.46], ["Lu", 0.0, -11.49, 3.87], ["Lu", 9.66, -17.22, -9.52]]}, "run_times": ["relaxations with the learned potential PET-MAD, and not DFT, 4 runs (204 atoms): 30 to 35 s each on 4 vCPUs (AMD EPYC, Intel Xeon).", "PBEsol relaxation, in VASP, 4 runs (204 atoms): 754 to 2,720 s each on 32 vCPUs (AMD EPYC, Intel Xeon).", "r²SCAN single point with optical matrix elements, in VASP, 6 runs (204 atoms): 1,765 to 3,499 s each on 32 vCPUs (AMD EPYC, Intel Xeon).", "PBEsol single point with optical matrix elements, in VASP, 6 runs (204 atoms): 1,580 to 2,036 s each on 32 vCPUs (AMD EPYC, Intel Xeon).", "LDA single point with optical matrix elements, in VASP, 6 runs (204 atoms): 1,062 to 2,267 s each on 32 vCPUs (AMD EPYC, Intel Xeon)."]}